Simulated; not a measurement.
{"formula": "MgGa2I8", "space_group": "C2/m", "property": "effective masses", "method": {"name": "r²SCAN+rVV10 without spin–orbit coupling or phonons, as the bare bands' conductivity masses, averaged over each edge's carriers at 300 K", "program": "The DFT code and BoltzTraP2 26.3.1", "known_error": "In our tests against HSE06 with spin–orbit coupling, r²SCAN's mean masses were 8% off for the electrons of 12 semiconductors and 13% off for the holes of nine, which were mostly too light."}, "notes": ["A carrier's mass is the harmonic mean over directions.", "The distance to the next band is the least at one k-point, among the states within 0.1 eV of the edge.", "Spin–orbit coupling on its heavy atoms can change the masses markedly.", "Coordinates of k are in the reciprocal axes of the conventional cell.", "The remaining notes are on the crystal's structure and ground state.", "The gap of a halide in r²SCAN+rVV10 is typically 25 to 35% too narrow, by our tests.", "With spin–orbit coupling a gap in r²SCAN+rVV10 is usually too narrow, so it needn't be nearer the real one than the gap without."], "caution": "Some of these results are doubtful; see the notes after them.", "structure": {"cell": {"a": 14.522, "b": 8.681, "c": 6.84, "beta": 91.89}, "sites": [["Mg", "2a", 0, 0, 0], ["Ga", "4i", 0.1743, 0, 0.6172], ["I", "4i", 0.1755, 0, 0.2423], ["I", "4i", 0.3397, 0, 0.7384], ["I", "8j", 0.0831, 0.2309, 0.7559]], "relaxed_in": "r²SCAN+rVV10", "starting_structure": "a calculated one from the Open Quantum Materials Database"}, "values": {"electron_mass_mₑ": 0.59, "electron_masses_by_direction_mₑ": {"along a": 0.38, "along b": 0.51, "along c": 2.2}, "electron_density_of_states_mass_mₑ": 0.92, "effective_density_of_conduction_states_at_300_K_per_cm3": 2.2e+19, "conduction_bottom_at": "near k = (0, 0, 0.42)", "distance_to_the_next_conduction_band_eV": 0.54, "hole_mass_mₑ": 1.7, "hole_masses_by_direction_mₑ": {"along b": 0.76, "at 11° from the normal to the ab plane": 3.2, "at 11° from a": 5.4}, "hole_density_of_states_mass_mₑ": 3.1, "effective_density_of_valence_states_at_300_K_per_cm3": 1.4e+20, "valence_top_at": "near k = (0.31, 0, 0.08)", "distance_to_the_next_valence_band_eV": 0.0}, "ground_state": {"method": "r²SCAN+rVV10", "program": "dft", "energy_above_hull_meV_per_atom": 6, "magnetic_order": "none"}, "notes_on_the_results": {"notes": ["With spin–orbit coupling the valence top is at Γ, so the holes' masses may differ from these.", "The remaining notes are on the crystal's structure and ground state.", "The crystal's relaxation moved far from the starting structure."]}, "run_times": {"this_property": ["r²SCAN+rVV10 single point with band energies, 6 runs (11 atoms, 24 k-points): from 6 s (bands at 39 k-points) to 48 s (bands at 259 k-points) on 16 vCPUs, summing to 2.3 min.", "r²SCAN+rVV10 single point with band energies (11 atoms, 24 k-points, bands at 1 k-point): 11 s on 4 vCPUs (Intel Xeon).", "BoltzTraP2, band interpolation and Boltzmann transport (11 atoms, 7 bands, 721 irreducible k-points): 23 s on 4 vCPUs (AMD EPYC).", "Together these used 39 vCPU-minutes."]}}